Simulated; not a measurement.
{"material": "amorphous Ta₀.₆Ti₀.₄O₂.₃ on InGaAs₂", "family": "amorphous insulators on silicon, germanium and other cubic channels", "design": {"channel": "InGaAs2", "host": "Ta", "guest": "Ti", "share": 0.4, "nitrogen": 0}, "what": "one cell of amorphous Ta₀.₆Ti₀.₄O₂.₃", "formula": "Ta18Ti12O69", "method": "Quenched from the melt with the learned potential PET-MAD, which also gave the vibrations, and relaxed with its cell in r²SCAN (our DFT code). The gap with vibrations is from one snapshot, so its difference from the gap at rest is noisy. A gap is at Γ. It passes over one filled level for every 20 anions, and up to as many empty ones that are spread over fewer than ten atoms. The optical permittivity is from r²SCAN in VASP.", "check_against_measurements": {"summary": "This method failed its check, against internal photoemission from one group on 12 channels and photoemission from seven groups on silicon. Between channels, a change in the insulator's conduction edge over the channel's valence edge was 0.68 eV off (root mean square), where 0.5 was allowed and predicting no change gives 0.70. A change of insulator was 0.69 eV off for electrons, against 0.64, and 0.87 for holes, against 0.92. Without silica, both were about twice as far off as predicting no change. Against internal photoemission, the conduction edges of insulators other than silica lay 0.5 eV too low on silicon, on average, and 0.5 eV too high on germanium. Barriers for holes were 0.7 eV too high on average, and Al₂O₃'s and HfO₂'s on silicon 0.9 to 2.3 eV too high. Nine of the alloy channels weren't compared, SiGe among them. The channel's gap, which the barrier for electrons subtracts, is unchecked, as are the density, the permittivity and the bonds.", "properties": {}}, "caveats": ["By our own rule, a cell is partly crystallised if its cations' strongest Bragg peak is over half a perfect crystal's. Glassy ones have 0.15 to 0.4 of it, and some lie between.", "The hybrid's gaps of these glasses can miss those of real films by about 2 eV either way. Silica's is 9.9 eV against a measured 8.9 (Afanas'ev and Stesmans, 2000)."], "quench_ps": 14.1, "partly_crystallised": false, "density_g_cm3": 5.153, "optical_permittivity_zz": 3.671, "gap_ev": {"r2scan": 3.791, "hse06": 4.83, "dielectric_dependent_pbe0": 5.814, "dielectric_dependent_pbe0_with_vibrations": 5.718}, "cations": {"Ta": {"anions_around": 5.389, "median_bond_angstrom": 1.925}, "Ti": {"anions_around": 4.75, "median_bond_angstrom": 1.856}}, "largest_force_left_ev_angstrom": 0.068, "structure_from_learned_potential": {"lattice_angstrom": [[11.598, 0.0, 0.0], [0.0, 11.598, 0.0], [0.0, 0.0, 11.598]], "sites_fractional": [["O", 0.213, 0.0612, 0.2733], ["Ta", 0.9248, 0.2142, 0.4268], ["Ta", 0.2765, 0.7388, 0.4567], ["Ta", 0.7842, 0.2491, 0.7069], ["O", 0.8525, 0.5341, 0.1168], ["O", 0.4502, 0.7477, 0.7911], ["O", 0.9793, 0.8467, 0.9214], ["Ta", 0.961, 0.9225, 0.5224], ["Ta", 0.1272, 0.2633, 0.1014], ["O", 0.6145, 0.4587, 0.97], ["O", 0.7948, 0.8737, 0.7962], ["O", 0.214, 0.224, 0.9794], ["Ta", 0.3997, 0.6067, 0.7304], ["Ti", 0.7541, 0.6198, 0.2041], ["O", 0.6179, 0.7992, 0.6408], ["O", 0.7378, 0.0024, 0.2126], ["O", 0.7916, 0.7663, 0.164], ["O", 0.3179, 0.0636, 0.8822], ["Ti", 0.1826, 0.1417, 0.8335], ["O", 0.8355, 0.2665, 0.5446], ["Ti", 0.2273, 0.1979, 0.3739], ["Ta", 0.0878, 0.4824, 0.4169], ["O", 0.8489, 0.1935, 0.2879], ["O", 0.5727, 0.1767, 0.3981], ["O", 0.1922, 0.0602, 0.6947], ["O", 0.0126, 0.154, 0.1228], ["O", 0.9155, 0.8117, 0.3903], ["O", 0.8358, 0.8164, 0.5761], ["O", 0.0097, 0.9295, 0.6825], ["Ta", 0.1192, 0.9347, 0.2597], ["O", 0.7778, 0.2211, 0.0624], ["O", 0.5223, 0.2068, 0.9687], ["Ti", 0.0109, 0.54, 0.1165], ["O", 0.6787, 0.4127, 0.4142], ["O", 0.0503, 0.0721, 0.8736], ["O", 0.1761, 0.2894, 0.7682], ["O", 0.4293, 0.7729, 0.4173], ["Ta", 0.3701, 0.444, 0.4671], ["O", 0.3481, 0.1775, 0.4701], ["O", 0.2206, 0.3718, 0.423], ["O", 0.6893, 0.6211, 0.5097], ["O", 0.2534, 0.5813, 0.42], ["Ti", 0.7536, 0.7517, 0.7143], ["O", 0.9511, 0.9622, 0.2254], ["O", 0.6005, 0.6225, 0.2651], ["O", 0.2201, 0.2774, 0.229], ["Ta", 0.1857, 0.9, 0.6944], ["O", 0.2899, 0.5371, 0.8243], ["O", 0.6858, 0.8105, 0.3726], ["Ta", 0.8531, 0.0976, 0.1435], ["O", 0.2027, 0.8054, 0.3248], ["O", 0.8817, 0.0538, 0.4886], ["Ti", 0.6774, 0.5011, 0.8273], ["O", 0.0772, 0.6551, 0.0359], ["O", 0.5384, 0.9885, 0.8181], ["O", 0.9766, 0.3722, 0.3902], ["O", 0.3202, 0.4537, 0.6265], ["O", 0.7284, 0.4346, 0.6683], ["O", 0.0778, 0.9615, 0.4214], ["Ta", 0.1806, 0.4412, 0.7266], ["O", 0.8285, 0.6027, 0.3353], ["O", 0.5002, 0.352, 0.5296], ["O", 0.0593, 0.4026, 0.0586], ["O", 0.6133, 0.3218, 0.1737], ["O", 0.5189, 0.0063, 0.578], ["Ti", 0.4539, 0.12, 0.8495], ["Ti", 0.802, 0.8723, 0.2754], ["Ti", 0.6228, 0.475, 0.5565], ["O", 0.6425, 0.202, 0.6323], ["O", 0.0915, 0.4526, 0.5917], ["Ta", 0.5774, 0.3206, 0.3304], ["O", 0.8462, 0.0203, 0.9947], ["O", 0.6832, 0.6563, 0.8184], ["Ta", 0.6453, 0.3011, 0.0069], ["O", 0.4287, 0.3824, 0.3204], ["Ta", 0.4999, 0.1638, 0.5594], ["O", 0.192, 0.8241, 0.836], ["Ta", 0.4984, 0.8872, 0.6997], ["O", 0.705, 0.301, 0.8476], ["O", 0.9228, 0.3358, 0.7354], ["Ta", 0.9082, 0.9829, 0.8526], ["O", 0.4853, 0.5627, 0.4758], ["O", 0.3434, 0.8946, 0.6485], ["O", 0.1545, 0.8097, 0.5567], ["O", 0.1454, 0.8841, 0.1025], ["O", 0.5374, 0.5189, 0.7103], ["O", 0.0863, 0.1818, 0.4396], ["Ti", 0.5769, 0.6977, 0.3983], ["O", 0.3233, 0.677, 0.611], ["O", 0.8639, 0.6249, 0.654], ["O", 0.0062, 0.6155, 0.4757], ["Ti", 0.1095, 0.7968, 0.9766], ["Ti", 0.9202, 0.4928, 0.7422], ["Ta", 0.8557, 0.6745, 0.4829], ["O", 0.8378, 0.1066, 0.7585], ["O", 0.4292, 0.1874, 0.712], ["O", 0.8311, 0.5043, 0.865], ["O", 0.0618, 0.523, 0.8041], ["O", 0.0749, 0.537, 0.26]]}, "structure_after_r2scan": {"lattice_angstrom": [[12.009, -0.305, -0.335], [-0.305, 11.748, 0.307], [-0.335, 0.307, 11.296]], "sites_fractional": [["O", 0.193, 0.074, 0.2886], ["Ta", 0.926, 0.2216, 0.4381], ["Ta", 0.297, 0.7465, 0.4526], ["Ta", 0.7689, 0.2415, 0.6914], ["O", 0.8345, 0.5309, 0.1142], ["O", 0.4904, 0.7329, 0.8158], ["O", 0.9615, 0.8595, 0.9332], ["Ta", 0.9454, 0.9195, 0.5269], ["Ta", 0.115, 0.2727, 0.0894], ["O", 0.6386, 0.4501, 0.9494], ["O", 0.79, 0.8945, 0.7915], ["O", 0.1978, 0.2487, 0.9651], ["Ta", 0.429, 0.6097, 0.7304], ["Ti", 0.749, 0.6173, 0.1997], ["O", 0.6132, 0.8237, 0.6348], ["O", 0.7429, 0.0066, 0.202], ["O", 0.7907, 0.764, 0.1591], ["O", 0.3153, 0.079, 0.9036], ["Ti", 0.1932, 0.1471, 0.8271], ["O", 0.8077, 0.258, 0.5243], ["Ti", 0.208, 0.2113, 0.3828], ["Ta", 0.0926, 0.4989, 0.4247], ["O", 0.8812, 0.199, 0.2843], ["O", 0.5398, 0.1832, 0.3949], ["O", 0.1978, 0.054, 0.6971], ["O", 0.0179, 0.1485, 0.1113], ["O", 0.8879, 0.8132, 0.3992], ["O", 0.8542, 0.7794, 0.6014], ["O", 0.0124, 0.9217, 0.684], ["Ta", 0.1095, 0.9425, 0.2719], ["O", 0.7797, 0.229, 0.0761], ["O", 0.5297, 0.1972, 0.9636], ["Ti", 0.9869, 0.5305, 0.1135], ["O", 0.6548, 0.4146, 0.4055], ["O", 0.0539, 0.0818, 0.8613], ["O", 0.2141, 0.2874, 0.7388], ["O", 0.4346, 0.7671, 0.3803], ["Ta", 0.3716, 0.4427, 0.466], ["O", 0.3325, 0.1871, 0.4743], ["O", 0.2174, 0.3825, 0.4323], ["O", 0.6881, 0.6249, 0.505], ["O", 0.2521, 0.5951, 0.4249], ["Ti", 0.7415, 0.7787, 0.71], ["O", 0.9464, 0.9655, 0.2331], ["O", 0.6022, 0.6208, 0.2509], ["O", 0.1981, 0.2892, 0.2305], ["Ta", 0.183, 0.8946, 0.7067], ["O", 0.3199, 0.54, 0.829], ["O", 0.6713, 0.8194, 0.3522], ["Ta", 0.8606, 0.1024, 0.1425], ["O", 0.2101, 0.8269, 0.3358], ["O", 0.8822, 0.0552, 0.4918], ["Ti", 0.7083, 0.4967, 0.8115], ["O", 0.0482, 0.6543, 0.0377], ["O", 0.539, 0.982, 0.8258], ["O", 0.9827, 0.3804, 0.4271], ["O", 0.3329, 0.4896, 0.623], ["O", 0.7116, 0.4145, 0.6599], ["O", 0.0696, 0.94, 0.4416], ["Ta", 0.2092, 0.4435, 0.7368], ["O", 0.8219, 0.59, 0.3384], ["O", 0.4848, 0.3527, 0.5401], ["O", 0.0266, 0.3976, 0.0561], ["O", 0.601, 0.3195, 0.1625], ["O", 0.4691, 0.9953, 0.577], ["Ti", 0.4532, 0.1059, 0.8551], ["Ti", 0.7934, 0.8711, 0.2673], ["Ti", 0.6169, 0.4795, 0.5458], ["O", 0.6275, 0.1803, 0.6283], ["O", 0.108, 0.4809, 0.6072], ["Ta", 0.5545, 0.3245, 0.3155], ["O", 0.8501, 0.0442, 0.9848], ["O", 0.7218, 0.6506, 0.8028], ["Ta", 0.6532, 0.2941, 0.9986], ["O", 0.4167, 0.3922, 0.3106], ["Ta", 0.4798, 0.1532, 0.5584], ["O", 0.1612, 0.8151, 0.8536], ["Ta", 0.4889, 0.8771, 0.7149], ["O", 0.7149, 0.2772, 0.8456], ["O", 0.9211, 0.3213, 0.7152], ["Ta", 0.9122, 0.9988, 0.8506], ["O", 0.4852, 0.5624, 0.461], ["O", 0.339, 0.8936, 0.7444], ["O", 0.2024, 0.8057, 0.5751], ["O", 0.1281, 0.8885, 0.1177], ["O", 0.5537, 0.5275, 0.7051], ["O", 0.0811, 0.1835, 0.4595], ["Ti", 0.5749, 0.6983, 0.3796], ["O", 0.3946, 0.7221, 0.6073], ["O", 0.8888, 0.5552, 0.6182], ["O", 0.0184, 0.6346, 0.455], ["Ti", 0.0848, 0.8012, 0.9912], ["Ti", 0.957, 0.4641, 0.7417], ["Ta", 0.8649, 0.6534, 0.4869], ["O", 0.8391, 0.1073, 0.7375], ["O", 0.4281, 0.1797, 0.7153], ["O", 0.8558, 0.4844, 0.8511], ["O", 0.0926, 0.4741, 0.8314], ["O", 0.0632, 0.5262, 0.2581]]}, "run_times": ["r²SCAN and HSE06 on the channel's crystal in our DFT code (8 atoms): 279 s on 16 vCPUs (AMD EPYC).", "melt, quench and vibrations of the glass with PET-MAD, 6 runs (99 atoms): 1,526 to 2,087 s each on 4 vCPUs (AMD EPYC).", "r²SCAN relaxation of the glass in our DFT code, 6 runs (99 atoms): 142 to 1,364 s each on 16 vCPUs (AMD EPYC, Intel Xeon).", "levels of the glass in our DFT code, once with HSE06 and twice with dielectric-dependent PBE0, 6 runs (99 atoms): 264 to 452 s each on 16 vCPUs (AMD EPYC, Intel Xeon).", "melt and quench of the insulator on the channel with PET-MAD, 10 runs (232 atoms): 545 to 1,376 s each on 16 vCPUs (AMD EPYC, Intel Xeon).", "r²SCAN relaxation of the stack in our DFT code, 10 runs (232 atoms): 295 to 600 s each on 16 vCPUs (AMD EPYC, Intel Xeon)."]}